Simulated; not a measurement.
{"formula": "Y3Co7Al2", "space_group": "R-3m", "property": "magnetic moments under pressure", "method": {"name": "r²SCAN, from cells of slightly less and more volume with the shape and atoms relaxed, at 0 K", "program": "dft", "known_error": "In our tests of r²SCAN on three strongly magnetic metals, the net moment's fall with pressure was within 12% of the measured one in two of them, but three times too small in YFe₂, and in 29 crystals whose d ln m/d ln V was 1 or more, another meta-GGA found no magnetic order in half, and typically differed by a factor of two in the rest."}, "notes": ["The remaining notes are on the crystal's structure and ground state.", "r²SCAN puts the magnetic metals Cr, Fe and Co too low in energy beside many of their compounds, so one that has been made can seem unstable, most of all where that element is among its competing phases.", "r²SCAN can give a metal moments that are too large, or that the real one lacks, and can choose the wrong order."], "structure": {"cell": {"a": 5.171, "c": 23.564}, "sites": [["Y", "3a", 0, 0, 0], ["Y", "6c", 0, 0, 0.1404], ["Co", "3b", 0, 0, 0.5], ["Co", "18h", 0.1641, 0.8359, 0.4167], ["Al", "6c", 0, 0, 0.3314]], "relaxed_in": "r²SCAN", "starting_structure": "a calculated one from the Alexandria database"}, "values": {"log_moment_slope_with_log_volume": 1.3, "hydrostatic_bulk_modulus_GPa": 116}, "ground_state": {"method": "r²SCAN", "program": "dft", "energy_above_hull_meV_per_atom": 37, "magnetic_order": "antiferromagnetic"}, "notes_on_the_results": {"notes": ["With 2% less and more volume (steps of 0.02 in ln V), and the shape and atoms relaxed, in the same magnetic order, the pressure changes by +2.43 and −2.22 GPa, which is a bulk modulus of 116 GPa. Each 1% of volume changes a by 0.35% and c by 0.30%.", "The integral of the spin density's size, which is 1.10 μB per atom, changes by −2.63% when squeezed and by +2.55% when stretched, so d ln m/d ln V is 1.30."]}, "run_times": {"this_property": ["r²SCAN relaxation in a fixed cell, 5 runs (24 atoms, 338 k-points, spin-polarised): from 61 s (2 steps) to 1.7 min (4 steps) on 16 vCPUs (AMD EPYC), summing to 6.5 min."]}}